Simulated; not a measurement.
{"formula": "Sc6InGa2", "space_group": "Immm", "property": "orbital make-up of the electronic states", "method": {"name": "r²SCAN, with Löwdin's projections of the states", "program": "our DFT code", "known_error": "In our tests on 61 crystals, our DFT code and VASP agreed within 0.05 eV on a centre and 1 point on a share nine times in ten, but another choice of orbitals often changes a share by 10 to 60% of itself, and typically moves a centre by 0.1 eV, or by 0.3 for an early metal's d and 0.7 for a metal's p."}, "notes": ["Our DFT code projects the states on free atoms' orbitals, made orthogonal by Löwdin's method, and our own script averages over energy, so counts and shares are approximate.", "A shell's centre is the mean energy of the middle 80% of its filled states, over all its element's atoms, and its marks are the means around their 10% and 90% points. Its count includes its share of the bonds, so a formally empty shell has one too.", "Energies are from the Fermi level, and states are counted down to −17 eV. A shell may have gaps between its marks, so its centre is a mean and needn't be a level. Weight in a distant band can pull a mark far out, and the centre too.", "Densities of states are of both spins, and are converged to about 5%, except beside narrow peaks and in dips. Those at the Fermi level are averaged over about 0.1 eV, so beside a steep edge they take in its tail.", "The rest of the states lies in shells that aren't named, such as most elements' outer s, or in no orbital, as between the atoms. Most metals' empty p shells aren't projected on, so their neighbours' counts and shares take in part of that weight.", "The d shell of Sc is wide enough to take in part of the neighbours' states, so its weight in the filled states and at the Fermi level can be too high.", "These states are calculated without spin–orbit coupling, which would split In 5p."], "values": {"filled_shells": {"Sc 3d": {"electrons_per_atom": 1.8, "centre_eV": -1.26, "lower_mark_eV": -4.0, "upper_mark_eV": -0.3}, "In 5s": {"electrons_per_atom": 1.2, "centre_eV": -5.94, "lower_mark_eV": -7.2, "upper_mark_eV": -3.3}, "In 5p": {"electrons_per_atom": 2.9, "centre_eV": -2.05, "lower_mark_eV": -4.0, "upper_mark_eV": -0.9}, "Ga 4s": {"electrons_per_atom": 1.2, "centre_eV": -6.61, "lower_mark_eV": -8.3, "upper_mark_eV": -3.4}, "Ga 4p": {"electrons_per_atom": 2.8, "centre_eV": -2.13, "lower_mark_eV": -5.1, "upper_mark_eV": -0.8}}, "states_at_the_fermi_level_per_eV_per_atom": 0.68, "mean_states_per_eV_per_atom_in_ranges_from_the_fermi_level": {"−1.5 to 0 eV": 0.87, "−0.3 to 0 eV": 0.5, "0 to 0.3 eV": 1.16, "0 to 1.5 eV": 1.17}, "shares_at_the_fermi_level_percent": {"Sc 3d": 84, "Ga 4p": 6, "In 5p": 1, "the rest": 9}, "states_at_the_fermi_level_per_eV_per_atom_of_its_element": {"Sc 3d": 0.85, "In 5s": 0.01, "In 5p": 0.079, "Ga 4s": 0.01, "Ga 4p": 0.17}}, "structure": {"cell": {"a": 8.926, "b": 8.981, "c": 9.969}, "sites": [["Sc", "8l", 0, 0.2969, 0.319], ["Sc", "8m", 0.2028, 0, 0.2424], ["Sc", "8n", 0.1858, 0.2796, 0], ["In", "2a", 0, 0, 0], ["In", "2c", 0.5, 0.5, 0], ["Ga", "4e", 0.3484, 0, 0], ["Ga", "4j", 0.5, 0, 0.3764]], "relaxed_in": "r²SCAN", "starting_structure": "a calculated one from the Alexandria database"}, "ground_state": {"method": "r²SCAN", "program": "our DFT code", "energy_above_hull_meV_per_atom": 24, "magnetic_order": "none"}, "notes_on_the_results": {"notes": ["Within 1.5 eV of the Fermi level the density of states, per eV and atom and averaged over about 0.1 eV, is highest (1.45) at +0.85 eV. Within 1.5 eV of the Fermi level it is lowest (0.42) at −0.30 eV."]}, "run_times": {"this_property": ["Our DFT code, r²SCAN single point with density of states (18 atoms, 6×6×6 k-mesh, 11×11×11 k-mesh for the density of states): 68 s on 16 vCPUs (AMD EPYC)."]}}